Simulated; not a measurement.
{"formula": "K2Cd(SeO3)2", "space_group": "R-3m", "property": "point defect", "of": {"defect": "interstitial Cd"}, "method": {"name": "HSE06 supercell at one k-point, with the atoms held where r²SCAN left them after a search in PBEsol, and corrected for its size", "program": "VASP 6.6.1, with our DFT code for the band gap and the permittivities, and pydefect 0.10.1 for the correction"}, "notes": ["Charges from +2 to 0 were calculated, in a supercell of 66 atoms whose images lie 10.7 Å apart. There, at one mean-value k-point, away from Γ, VASP relaxed seven defect structures with PBEsol, and then, with r²SCAN, the best at each charge that the defect held. A relaxation stops, often at its first step in the second functional, once it is predicted to gain under 4 meV more in the first or 8 meV in the second, and that gain is counted. One that runs out of steps may have up to 50 meV left. The size correction (after Kumagai and Oba) uses a static permittivity of 5.0 to 10.4 by axis.", "The remaining notes are on the crystal's structure and ground state.", "The gap in r²SCAN is typically 20 to 30% too narrow, by our tests."], "caution": "Some of these results are doubtful; see the notes after them.", "structure": {"cell": {"a": 5.699, "c": 18.914}, "sites": [["K", "6c", 0, 0, 0.196], ["Cd", "3a", 0, 0, 0], ["Se", "6c", 0, 0, 0.3762], ["O", "18h", 0.1561, 0.8439, 0.5861]], "relaxed_in": "r²SCAN", "starting_structure": "a measured one from the Crystallography Open Database"}, "values": {"host_band_gap_eV": 5.47, "stable_charges": [2, 0], "further_charges_may_be_stable": true, "transition_levels": [{"charges": "+2/0", "above_valence_band_eV": 3.26, "below_conduction_band_eV": 2.21}]}, "ground_state": {"method": "r²SCAN", "program": "our DFT code", "energy_above_hull_meV_per_atom": 0, "magnetic_order": "none"}, "notes_on_the_results": {"notes": ["VASP then ran HSE06 on three of the defect's structures and on the perfect cell, with the atoms held. Those are the states that were stable in r²SCAN or might become so, and the hybrid hasn't tested any other charge. The valence-band top is the perfect cell's highest level, moved by r²SCAN's step from its k-point to the true top, and the gap of 5.5 eV is HSE06's by our DFT code.", "As the Fermi level rises through the gap, the defect's charge goes from +2 to 0. (+2/0) lies 3.26 eV above the valence-band top and 2.21 eV below the conduction-band bottom. It takes more than one electron at once, but there the charge +1 lies 0.09 eV higher, so near that a negative U isn't shown. No negative state was found to be stable in the gap.", "Counting from the valence-band top, the study from r²SCAN's energies, in the same gap, has (+2/0) at 3.18 eV.", "At a charge of +2, it has 6 O at 2.32 Å and 2 Se at 2.68 Å. At a charge of 0, it has 5 O at 2.62 to 2.87 Å, 1 Se at 2.92 Å, 1 Cd at 2.95 Å and 2 K at 2.97 to 3.12 Å, and one O atom has moved 2.0 Å away from it.", "No run was made at a negative charge, since the search stops where PBEsol shows no level of the defect's own for more electrons, so such a state isn't ruled out.", "Only its likeliest places were calculated, so a lower one may have been missed. At a charge of 0 it has pushed one O so far that it may have taken that atom's site, and left that atom as the interstitial. The two may then cost less apart. Only the nearest neighbours are listed, so longer bonds may be left out.", "HSE06 often makes so wide a gap too narrow, by a few tenths of an eV or, in the widest, by over 2 eV, so levels may lie further from one edge or both than is given, and one just inside the true gap may be missed."], "on_the_method": {"known_error": "This sort of defect wasn't checked systematically, but donors' levels deeper than 0.1 eV were 0.3 eV from measured ones on average, and anion vacancies' 0.5 eV."}}, "run_times": {"this_property": ["Our DFT code, r²SCAN single point (11 atoms, 4×4×4 k-mesh): 6 s on 4 vCPUs (Intel Xeon).", "Our DFT code, HSE06 single point with band energies (11 atoms, 36 k-points, bands at 3 k-points): 32 s on 16 vCPUs (Intel Xeon).", "Our DFT code, r²SCAN single point with band energies (11 atoms, 100 k-points, bands at 4 k-points): 9 s on 4 vCPUs (Intel Xeon).", "Our DFT code, r²SCAN DFPT Γ-point phonons, permittivity and Born charges with their ground state (11 atoms, 4×4×4 k-mesh, further k-points of its own for the field's response): 27 s on 16 vCPUs (Intel Xeon).", "pydefect, finite-size charge corrections, 9 runs: 2 to 3 s each on 4 vCPUs, summing to 20 s.", "Its runs, timed or not, include those on the perfect crystal, and the semilocal search for the defect's structures."]}}